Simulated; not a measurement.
{"material": "Cu₆Sn₅ with In on 1 of 10 Sn sites", "family": "alloyed compounds of solder joints and wire bonds", "design": {"compound": "Cu6Sn5", "pad_additive": "none", "pad_percent": 50, "solder_additive": "In", "solder_percent": 10}, "formula": "Cu12Sn9In", "started_from": "a measured structure of the plain compound (Larsson et al., Acta Crystallographica B, 1994; Crystallography Open Database 2101211)", "space_group_of_that_start": "C2/c", "method": "r²SCAN, at 0 K, with the cell and atoms relaxed and without spin–orbit coupling", "check_against_measurements": {"summary": "For plain compounds the change of volume passed its check against diffraction, where differences between two missed by 1.6 percentage points (root mean square, 106 crystals), or 2.1 for those of Fe and Co (19). So did an additive's effect on it in alloys without Fe or Co, missing by 0.8 in 10 series. The heat was compared with calorimetry on 52 crystals, and on 11 additions, whose effects it missed by 3.7 kJ for each mole of atoms, against a bar of 2.5, and the energy above rivals is unchecked.", "properties": {"change of volume": {"bar": "missed, with an error in an additive's effect of 1.01 percentage points in alloys with Fe or Co, the only ones that missed, against a bar of 1 and 1.7 for predicting no change", "least_change_taken_as_resolved": "2.2 percentage points"}, "heat of reaction": {"bar": "missed, with an error in a change of 11 kJ for each mole of atoms, against a bar of 8 and 27 for predicting no change", "least_change_taken_as_resolved": "11.1 kJ/mol of atoms"}}}, "warnings": "The compound is in the lowest of the ordered structures that were tried, which isn't always the one that is known, and it may form only when hot or under pressure. Most measured compounds of Cu, Ni, Fe and Co give out more heat than is calculated, so a positive heat needn't mean that one doesn't form. The rivals are the elements and a list of binary compounds, calculated in the same way, with no solid solutions or ternary compounds. Phonons aren't tested.", "volume_change_on_forming_from_the_solid_elements_percent": -6.05, "heat_of_formation_kJ_per_mole_of_atoms": -4.43, "energy_above_its_rivals_kJ_per_mole_of_atoms": 0.22, "rivals_lowest_mixture_by_shares_of_the_atoms": {"Cu": 0.03, "Cu7In3": 0.152, "CuSn": 0.818}, "largest_move_of_an_atom_on_relaxing_angstrom": 0.1, "largest_strain_of_the_cells_shape_percent": 0.4, "passes_the_test_of_stability": true, "test_of_stability": "On relaxing, no atom moves by over 0.6 Å and the cell's shape strains by at most 12%. The crystal also lies at most 5 kJ for each mole of atoms above its rivals, or, if the compound without additives already lies above its own rivals, at most 5 kJ more than that.", "volume_cubic_angstrom_per_atom": 17.577, "density_g_per_cm3": 8.355, "structure_before_relaxing": {"cell_angstrom": [[5.4992, -3.6316, 0.0], [5.4992, 3.6316, 0.0], [-1.5021, 0.0, 9.6918]], "symbols": ["Cu", "Cu", "Cu", "Cu", "Cu", "Cu", "Cu", "Cu", "Cu", "Cu", "Cu", "Cu", "In", "Sn", "Sn", "Sn", "Sn", "Sn", "Sn", "Sn", "Sn", "Sn"], "fractional_positions": [[-0.0, -0.0, 0.75], [0.0, 0.0, 0.25], [0.8333, 0.1667, 0.0], [0.1667, 0.8333, 0.5], [0.6138, 0.5862, 0.95], [0.3862, 0.4138, 0.55], [0.4138, 0.3862, 0.05], [0.5862, 0.6138, 0.45], [0.189, 0.2028, 0.6417], [0.811, 0.7972, 0.8583], [0.7972, 0.811, 0.3583], [0.2028, 0.189, 0.1417], [0.1943, 0.8057, 0.0], [0.8057, 0.1943, 0.5], [0.7611, 0.4555, 0.2166], [0.2389, 0.5445, 0.2834], [0.5445, 0.2389, 0.7834], [0.4555, 0.7611, 0.7166], [0.0449, 0.3783, 0.8942], [0.9551, 0.6217, 0.6058], [0.6217, 0.9551, 0.1058], [0.3783, 0.0449, 0.3942]]}, "structure_after_relaxing": {"cell_angstrom": [[5.4805, -3.6435, 0.004], [5.4805, 3.6435, 0.004], [-1.4897, -0.0, 9.6818]], "symbols": ["Cu", "Cu", "Cu", "Cu", "Cu", "Cu", "Cu", "Cu", "Cu", "Cu", "Cu", "Cu", "In", "Sn", "Sn", "Sn", "Sn", "Sn", "Sn", "Sn", "Sn", "Sn"], "fractional_positions": [[-0.00192, 0.00224, 0.74983], [-0.00224, 0.00192, 0.25017], [0.84167, 0.15833, -0.0], [0.16169, 0.83831, 0.5], [0.62736, 0.57463, 0.95298], [0.3736, 0.42331, 0.54574], [0.42537, 0.37264, 0.04702], [0.57669, 0.6264, 0.45426], [0.18998, 0.19789, 0.64151], [0.80881, 0.80258, 0.85756], [0.80211, 0.81002, 0.35849], [0.19742, 0.19119, 0.14244], [0.20106, 0.79894, -0.0], [0.80123, 0.19877, 0.5], [0.77018, 0.44542, 0.21994], [0.22972, 0.55718, 0.27831], [0.55458, 0.22982, 0.78006], [0.44282, 0.77028, 0.72169], [0.05787, 0.37083, 0.8939], [0.94286, 0.63001, 0.60784], [0.62917, 0.94213, 0.1061], [0.36999, 0.05714, 0.39216]]}, "additives_sites": "One ordered arrangement, the lowest that the learned potential PET-MAD found on relaxing candidates. It also gave the starting volume.", "unused_percentage": "Where the design's additive is \"none\", nothing is added, and the percentage beside it has no effect.", "run_times": ["search of arrangements with the learned potential PET-MAD (22 atoms): 12 s on 16 vCPUs (AMD EPYC).", "r²SCAN relaxation of the cell, 2 runs (22 atoms): 228 to 631 s each on 16 vCPUs (AMD EPYC).", "r²SCAN bands in the DFT code (22 atoms): 158 s on 16 vCPUs (AMD EPYC)."]}